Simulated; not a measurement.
{"title": "Diffusion of Be through Ni₂Al₃, by Ni vacancies", "series": ["Be in intermetallic compounds, on a host atom's site", "Guests in Ni₂Al₃, on the Ni site"], "method": "Plane-wave PAW DFT in our DFT code, in a neutral periodic cell of the ideal crystal, of fixed size, at 0 K, with no zero-point energy or spin–orbit coupling. The learned potential PET-MAD-S 1.6 proposed starting structures, and gives none of the values. r²SCAN relaxed them with quicker settings: a 2×2×2 k-mesh, a smearing of 0.2 eV, coarser grids, larger cores for a host's late metals, and plane waves that fade out around 390 eV. r²SCAN's energies are single points at those structures, on a 6×6×6 mesh (interpolated from a coarser one) with that cutoff at 510 eV and a search for lower electronic and magnetic states, and are extrapolated from a smearing of 0.1 eV to none. PBEsol, RPBE and optB86b-vdW gave single points on the coarse mesh, with spin only where r²SCAN has moments and with those structures stretched to each one's own lattice, and take r²SCAN's correction for the mesh.", "search": "The potential found 26 forms and tried 95 paths between them. r²SCAN then made 20 relaxations, screened the saddles that could matter by single points, and made 11 climbing-image elastic bands, from bent starts. No saddle's vibrations were calculated. The search allows one vacancy, within 5.8 Å of the guest, and at most one host atom on a wrong site, so it leaves out clusters of vacancies. This is diffusion through the perfect lattice, while in a real film grain boundaries are often much faster.", "definitions": "The migration barrier is the highest saddle of the lowest path found on which the guest can travel without end, over the defect's lowest form. The pair has to travel as a whole, so the vacancy must also get round the guest, or leave it and come back. A binding energy is positive where the two attract. The activation energies are the highest saddle over the lone guest on its site, with and without the cost of making the vacancy, and hold at low temperature while few guests are paired. But where a vacancy costs less than the binding energy, most guests on these sites are paired in equilibrium, so the one with equilibrium vacancies counts from the pair, and equals the migration barrier. Clusters aren't allowed for. A guest that prefers another sort of site has to pay that difference too. A removed host atom goes to a reservoir at either of two limits. Each is where the host meets that pure element (face-centred cubic Ni; face-centred cubic Al) or, if that comes first, where the other element's vacancies cost nothing. Each method has its own limits, which are named as in r²SCAN. These are outer bounds, which ignore antisites, the host's other compounds and any that the guest would form. A relaxation volume is by how much the defect would swell the crystal at a fixed shape (which the bulk modulus also assumes), and directions are on the conventional cell's three axes.", "known_errors": "Against measurements, the main method's activation energies with equilibrium vacancies, taken at a pure element's chemical potential or midway between the two and not at these records' narrower limits, were 51% off on average (2.25 eV, and at worst 101% too high, for Mo in MoSi₂) for 10 cases in TiC, ZrC, NbC, NiAl, MoSi₂, TiSi₂, CoSi₂ and TiN, and 9 were too high. That misses our mark for the values. The other functionals erred alike. The cell's size and the search's limits explain a part. The rest, which wasn't tested, is probably that real samples are off stoichiometry, and diffuse by clusters of defects or along boundaries. So diffusion in a real film may be many decades faster. The barrier wasn't checked apart from the other terms. In tests, a final mesh 1.6 times as dense moved 9 barriers by 0.01 eV on average (0.4% of their size, and 0.03 eV at most), and 21 vacancies' formation energies by 0.03 eV on average (1.4% of their size, and 0.13 eV at most). Cells of twice the size moved 14 barriers by 0.09 eV on average (3.0% of their size, and 0.39 eV at most), and 12 vacancies' formation energies by 0.07 eV on average (2.3% of their size, and 0.29 eV at most). VASP in our DFT code's place moved 7 barriers by 0.01 eV on average (0.3% of their size, and 0.02 eV at most), and 4 vacancies' formation energies by 0.01 eV on average (0.3% of their size, and 0.02 eV at most). The search can miss a lower path or form. Of 53 routes that a test searched again, twice as hard and with other potentials, 4 ended with a saddle or a resting form over 0.1 eV lower, and 2 with one that much higher, by up to 23% of the barrier. Binding energies are less sure in proportion. The denser mesh moved 7 of them by 0.03 eV on average (9% of their size, and 0.06 eV at most), and the larger cells moved 10 by 0.04 eV (10%, and 0.14 eV at most).", "doubts": ["Some of these results are doubtful; see the notes after them."], "host": {"name": "Ni₂Al₃", "structure": "Ni₂Al₃ type", "space_group": "P-3m1 (164)", "r²SCAN lattice constants, Å": [4.005, 4.005, 4.869], "r²SCAN bulk modulus, GPa": 145, "supercell": "90 sites, at least 11.96 Å from their images", "formation energy, eV per atom": {"r²SCAN": -0.64, "PBEsol": -0.62, "RPBE": -0.6, "optB86b-vdW": -0.62}, "r²SCAN mean Bader charges, e": {"Ni": -2.75, "Al": 1.83}, "r²SCAN chemical potentials, in eV from the pure elements'": {"Ni-rich": {"Ni": 0.0, "Al": -1.06}, "Al-rich": {"Ni": -1.6, "Al": 0.0}}}, "values": {"migration barrier, eV": {"r²SCAN": 2.72, "PBEsol": 2.52, "RPBE": 2.33, "optB86b-vdW": 2.42}, "vacancy's formation energy, eV": {"against pure Ni": {"r²SCAN": 2.1, "PBEsol": 2.05, "RPBE": 1.93, "optB86b-vdW": 1.96}, "Ni-rich": {"r²SCAN": 2.1, "PBEsol": 2.05, "RPBE": 1.93, "optB86b-vdW": 1.96}, "Al-rich": {"r²SCAN": 0.5, "PBEsol": 0.5, "RPBE": 0.44, "optB86b-vdW": 0.42}}, "activation energy with equilibrium vacancies, eV": {"Ni-rich": {"r²SCAN": 4.77, "PBEsol": 4.52, "RPBE": 4.22, "optB86b-vdW": 4.34}, "Al-rich": {"r²SCAN": 3.18, "PBEsol": 2.97, "RPBE": 2.73, "optB86b-vdW": 2.8}}, "binding energy of the lowest pair, eV": {"r²SCAN": 0.05, "PBEsol": 0.04, "RPBE": 0.04, "optB86b-vdW": 0.04}, "activation energy at a fixed concentration of vacancies, eV": {"r²SCAN": 2.67, "PBEsol": 2.48, "RPBE": 2.29, "optB86b-vdW": 2.38}, "r²SCAN binding energy of a pair 5.77 Å apart, eV": -0.03, "the path's highest hop that moves the guest": {"note": "Only converged hops that the travel needs count here, and not any that merely lead to its start, so the printed path can have a higher one.", "in which": "the guest moves 2.78 Å", "its top over the lowest pair, eV": {"r²SCAN": 2.33, "PBEsol": 2.22, "RPBE": 2.05, "optB86b-vdW": 2.08}}, "directions": "That barrier is for travel within the (0 0 1) plane or any equivalent. A vacancy that goes further than 5.8 Å from the guest wasn't tried, and might open more directions at that barrier.", "migration barrier in all three dimensions (an upper bound), eV": {"r²SCAN": 2.82, "PBEsol": 2.71, "RPBE": 2.47, "optB86b-vdW": 2.58}, "agreement": "r²SCAN, PBEsol, RPBE and optB86b-vdW put the migration barrier from 2.33 to 2.72 eV, a spread of 14% of r²SCAN's value."}, "rates": {"about": "Each is log₁₀ of a rate in s⁻¹, as ν exp(−E/kT) with that functional's energy. ν is 5 THz, the frequency in a sine-shaped well of the limiting hop's r²SCAN height, length and mass. That leaves out the entropy and the number of equivalent hops, which can add two or more decades, and an error of 0.1 eV is 0.75 decades at 400 °C.", "one pair's passages over the highest saddle": {"100 °C": {"r²SCAN": -24.0, "PBEsol": -21.4, "RPBE": -18.8, "optB86b-vdW": -20.0}, "400 °C": {"r²SCAN": -7.7, "PBEsol": -6.2, "RPBE": -4.7, "optB86b-vdW": -5.4}, "800 °C": {"r²SCAN": -0.1, "PBEsol": 0.9, "RPBE": 1.8, "optB86b-vdW": 1.3}}}, "the lowest form, in r²SCAN": {"form": "The guest is on a site of Ni, 0.09 Å from its centre. Empty site: Ni (5.0 Å from the guest).", "guest's nearest atoms' distances, Å": {"Al": [2.38, 2.46, 2.46, 2.46, 2.6, 2.6, 2.6, 2.63], "Ni": [2.6, 2.6, 2.6]}, "guest's moment, μB": 0.0, "relaxation volume, Å³": -1.8, "atoms around the guest (x y z from it, Å)": "Al 0.00 0.00 -2.38; Al -2.04 1.18 -0.68; Al 2.04 1.18 -0.68; Al 0.00 -2.36 -0.68; Al 2.04 -1.18 1.11; Al 0.00 2.35 1.11; Al -2.04 -1.18 1.11; Ni -1.95 -1.13 -1.30; Ni 0.00 2.26 -1.30; Ni 1.95 -1.13 -1.30; Al 0.00 0.00 2.63"}, "the highest saddle, in r²SCAN": {"on a hop in which": "an atom of Ni moves 2.92 Å", "guest's nearest atoms' distances, Å": {"Al": [2.4, 2.41, 2.43, 2.46, 2.49, 2.58, 2.59, 2.61], "Ni": [2.54, 2.57]}, "guest's moment, μB": 0.0, "relaxation volume, Å³": 1.1, "atoms around the guest (x y z from it, Å)": "Al -0.01 0.04 -2.40; Al -0.01 -2.31 -0.69; Al 1.97 1.27 -0.62; Al -1.98 1.30 -0.67; Al 0.01 0.09 2.48; Ni 1.93 -1.03 -1.29; Ni -1.93 -1.01 -1.35; Al -2.07 -1.12 1.06; Al 2.05 -1.14 1.10; Al -0.02 2.42 0.98"}, "path": {"about": "Energies here are r²SCAN's with the quicker settings, over form A, which is the lowest with the final ones. These hops can be repeated without end, and each round advances the guest by 2.0 Å along [1 0 0] on average.", "forms": {"A": {"energy, eV": 0.0, "form": "The guest is on a site of Ni, 0.09 Å from its centre. Empty site: Ni (5.0 Å from the guest)."}, "B": {"energy, eV": 1.16, "form": "The guest is on a site of Al, 0.03 Å from its centre. Empty or shared site: Ni (2.4 Å from the guest). An atom of Al (2.3 Å from the guest) stands on a site of Ni."}, "C": {"energy, eV": 1.8, "form": "The guest is on a site of Al, 0.58 Å from its centre. Empty or shared sites: Ni (1.9 Å from the guest), Ni (3.0 Å from the guest). An atom of Al lies off the sites, 2.44 Å from the guest."}, "D": {"energy, eV": 0.07, "form": "The guest is on a site of Ni, 0.1 Å from its centre. Empty site: Ni (4.8 Å from the guest)."}, "E": {"energy, eV": 0.95, "form": "The guest is on a site of Ni, 0.08 Å from its centre. Empty or shared sites: Ni (2.8 Å from the guest), Ni (4.8 Å from the guest). An atom of Ni (3.9 Å from the guest) lies off the sites, 2.46 Å from an atom of Al."}, "F": {"energy, eV": 0.11, "form": "The guest is on a site of Ni, 0.09 Å from its centre. Empty site: Ni (2.7 Å from the guest)."}}, "hops": [{"from": "A", "to": "B", "in which": "the guest moves 2.5 Å and an atom of Al moves 2.2 Å", "top, eV": 2.68}, {"from": "B", "to": "C", "in which": "an atom of Al moves 2.1 Å and an atom of Al moves 1.89 Å", "top, eV": 2.17}, {"from": "C", "to": "D", "in which": "an atom of Al moves 2.19 Å and the guest moves 1.75 Å", "top, eV": 1.96}, {"from": "D", "to": "E", "in which": "an atom of Ni moves 2.91 Å", "top, eV": 2.66}, {"from": "E", "to": "F", "in which": "an atom of Ni moves 2.92 Å", "top, eV": 2.69}, {"from": "F", "to": "F", "in which": "the guest moves 2.78 Å", "top, eV": 2.33}, {"from": "F", "to": "E", "in which": "an atom of Ni moves 2.92 Å", "top, eV": 2.69}, {"from": "E", "to": "D", "in which": "an atom of Ni moves 2.91 Å", "top, eV": 2.66}, {"from": "D", "to": "C", "in which": "an atom of Al moves 2.19 Å and the guest moves 1.75 Å", "top, eV": 1.96}, {"from": "C", "to": "B", "in which": "an atom of Al moves 2.1 Å and an atom of Al moves 1.89 Å", "top, eV": 2.17}, {"from": "B", "to": "A", "in which": "the guest moves 2.5 Å and an atom of Al moves 2.2 Å", "top, eV": 2.68}]}, "notes_on_the_results": {"doubts": ["With the highest saddle the whole cell distorts (its far half by 0.12 Å), so that energy may depend much on the cell's size.", "A host atom's hop limits the path, and atoms can take wrong sites well under its top. Cycles with two host atoms on wrong sites weren't tried, so the barrier is an upper bound."]}, "run_times": ["r²SCAN relaxation of the perfect supercell, in our DFT code (90 atoms): 26 s on 16 vCPUs (AMD EPYC).", "r²SCAN single points at the full cutoff, on the fine mesh with a search for lower electronic states, and on the coarse mesh, in our DFT code, 14 runs (89 to 90 atoms): 23 to 35 s each on one H100.", "single points in PBEsol, RPBE, optB86b-vdW, in our DFT code, 4 runs (89 to 90 atoms): 9 to 28 s each on one H100.", "relaxations of a reference crystal or molecule in each functional, in our DFT code, 8 runs (1 to 5 atoms): 6 to 34 s each on 8 vCPUs (AMD EPYC, Intel Xeon).", "a search for forms and paths with the learned potential PET-MAD-S 1.6, which only proposes structures (89 atoms): 1,268 s on 8 vCPUs (AMD EPYC).", "a stretch of the search for the lowest path, which is many r²SCAN relaxations and elastic bands, in our DFT code (89 atoms): 161 s on one H100.", "a search for single sites' forms with the learned potential PET-MAD-S 1.6, which only proposes structures, 2 runs (89 to 90 atoms): 52 to 301 s each on 4 vCPUs (AMD EPYC, Intel Xeon).", "r²SCAN relaxations of one site, in our DFT code, 2 runs (89 to 90 atoms): 27 to 50 s each on 8 vCPUs (AMD EPYC, AMD EPYC 9755)."]}